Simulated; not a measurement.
{"material": "amorphous SiO₂/largely crystalline HfO₂ with an oxide layer of 75% B and 25% Ti", "family": "dipole layers between amorphous silica and largely crystalline hafnia", "design": {"dopant": "B", "codopant": "Ti", "share": 25}, "added_cations_1e14_per_cm2": {"B": 5.44, "Ti": 1.81}, "method": "Learned potentials made this structure. NEP89 quenched the two films, and PET-MAD relaxed them, and then, with every mass set to 25 u, melted the middle of the stack at 5000 K, held it at 3200 K for 4.5 ps, cooled it to 1400 K in 9 ps and then to 100 K, and relaxed it. r²SCAN at 500 eV (PAW, Γ point, dipole correction) then relaxed it for up to 12 steps, towards 0.12 eV/Å. Atoms tagged 0 stayed where the potentials put them, and those tagged 2 moved as one body. The undoped stacks' and crystalline oxides' values were calculated beforehand in the DFT code, with the same PAW files. A threshold shift is the vacuum step of a blank, which is the same stack with a layer of HfO₂, less this stack's.", "check_against_measurements": "This method missed its check: for six elements, differences between mean shifts were 0.32 V off, where 0.25 was allowed and predicting no change gives 0.44. That supports a large change's direction, and not its size. The other quantities are unchecked. No measured shift was compared for B. Measured with Ti alone, in other stacks: about +0.25 V for 1 nm of its oxide (Maeng et al., Applied Physics Letters 96, 082905, 2010).", "limits": "There is no silicon channel, gate metal or fixed charge, and the layer was put at the interface by hand. The potentials have no explicit long-range electrostatics. PET-MAD's energies favour large dipoles more than r²SCAN's do, so it probably exaggerates differences between layers. The slab's free faces can set its gap. The melt's height is fixed by an assumed volume for each oxide, which the added thickness mostly repeats.", "note": "This is one small glass. Its step scatters from glass to glass by 0.6 to 1.2 V, depending on the layer, so only the mean of many is a prediction. A state's shares are as the DFT code divides it among the atoms, and another division would give other shares.", "zero_of_the_shifts": "The blank only adds HfO₂ to HfO₂, which should shift nothing, yet its vacuum step lies 0.26 ± 0.05 V from that of the stack with no layer, for an unknown cause. So the zero of these shifts is unsure by about that much, and those from the blank were mostly more negative than the measured ones. This layer's mean shift is negative from the blank and positive from the stack with no layer, so the calculation doesn't show which way it moves a threshold.", "threshold_shift_of_all_cells_V": {"mean": -0.088, "standard_error": 0.072, "cells": 128, "mean_from_the_stack_with_no_layer": 0.177}, "r2SCAN": {"vacuum_step_hafnia_less_silica_eV": -1.843, "slab_gap_eV": 3.037, "highest_filled_state_shares": {"Si": 0.0, "O": 0.93, "Hf": 0.03, "B": 0.02, "Ti": 0.01}, "lowest_empty_state_shares": {"Si": 0.0, "O": 0.19, "Hf": 0.03, "B": 0.01, "Ti": 0.78}, "threshold_shift_V": 0.217, "largest_force_left_eV_per_angstrom": 0.089, "dopants": {"B": {"effective_coordination_number": 3.12, "oxygen_bond_angstrom": 1.392, "share_of_its_oxygens_on_Si": 0.06, "share_of_its_oxygens_on_Hf": 0.67}, "Ti": {"effective_coordination_number": 4.51, "oxygen_bond_angstrom": 1.901, "share_of_its_oxygens_on_Si": 0.0, "share_of_its_oxygens_on_Hf": 0.56}}, "Si_O_Si_bridges": 47, "oxygens_on_one_Si": 2, "O_O_bonds": 0}, "structure_from_the_learned_potentials": {"cell_angstrom": [10.5, 10.5, 29.0], "elements": "Si Si O O Si O O Si O Si Si Si O O O O Si Si O O O O Si O O O O O Si O Si O O O O O Si O Si O Si O O O O O O O O O Si O Si Si Si Si O Si O O O O O Si Si O O O O O O Si O O O O O O Hf O O O O O Hf O O Hf O Hf O O Hf O O O Hf Hf O Hf Hf O O Hf O O O O Hf Hf O Hf Hf Hf O O O O Hf O O O O O O O Hf O Hf Hf O O Hf O O O O Hf Hf Hf O Hf O O O O O O O B B O O O O O B O Ti B Ti B B O O", "tags": "100111101110010111010010101001011010100111000111111010001110000100111010112212212112222221111121121222211212222121211112221111112122212121211122111111111111111111111", "positions_angstrom": [[7.083, 4.122, 12.394], [10.06, 7.42, 6.458], [2.42, 7.739, 7.597], [3.597, 8.207, 9.954], [9.182, 0.846, 12.035], [0.622, 3.383, 9.654], [6.116, 5.867, 10.076], [6.4, 3.985, 7.005], [5.809, 10.193, 10.77], [2.578, 1.418, 12.038], [7.08, 1.386, 14.062], [7.18, 6.887, 6.152], [9.618, 8.591, 7.51], [4.171, 1.365, 11.815], [2.889, 2.609, 8.521], [0.61, 9.193, 9.77], [0.575, 3.333, 11.28], [7.383, 4.868, 9.713], [6.654, 5.325, 6.062], [0.158, 4.829, 11.735], [2.307, 5.9, 5.801], [6.117, 7.909, 5.422], [4.896, 5.42, 11.105], [0.992, 3.598, 6.995], [4.102, 4.333, 10.181], [8.722, 7.001, 5.593], [9.868, 7.38, 11.567], [6.251, 1.048, 8.569], [8.091, 9.01, 7.875], [5.598, 4.799, 12.44], [3.432, 8.661, 8.447], [1.907, 0.628, 10.785], [2.369, 0.688, 13.456], [0.709, 1.144, 8.442], [7.274, 3.658, 10.824], [4.889, 4.062, 7.574], [9.394, 5.825, 11.51], [2.571, 5.163, 8.276], [4.986, 8.916, 6.047], [1.776, 8.258, 11.921], [1.481, 0.016, 9.344], [0.929, 0.074, 15.166], [0.806, 8.001, 5.554], [0.138, 6.085, 7.219], [6.625, 2.439, 6.424], [6.816, 1.289, 15.657], [5.982, 0.4, 13.374], [8.234, 5.302, 12.577], [10.057, 2.194, 11.827], [8.767, 5.649, 10.012], [3.348, 8.051, 11.538], [2.778, 10.134, 8.44], [0.309, 8.69, 11.314], [1.266, 2.675, 8.33], [3.678, 4.028, 8.641], [6.469, 0.862, 6.944], [3.931, 6.553, 11.76], [5.033, 0.025, 12.138], [7.052, 2.925, 13.469], [7.447, 4.266, 8.204], [7.717, 10.283, 6.888], [4.834, 8.659, 7.653], [3.55, 8.438, 5.36], [6.985, 0.274, 9.864], [1.484, 5.181, 7.05], [7.299, 7.582, 7.638], [2.006, 2.932, 11.954], [7.853, 9.496, 9.365], [8.041, 0.99, 10.866], [5.354, 0.035, 6.019], [4.176, 9.161, 12.383], [2.321, 7.546, 5.982], [5.178, 7.931, 19.621], [5.349, 6.178, 17.904], [3.68, 4.403, 23.589], [6.125, 7.898, 23.637], [5.788, 9.848, 17.988], [6.445, 6.146, 21.824], [7.562, 0.898, 22.104], [3.194, 9.07, 17.516], [3.724, 6.143, 21.628], [4.19, 4.726, 15.865], [4.924, 0.89, 19.943], [8.979, 9.645, 21.628], [7.562, 4.397, 22.11], [8.933, 7.898, 23.585], [3.679, 0.899, 23.58], [2.313, 7.895, 22.106], [6.12, 0.893, 23.629], [1.404, 4.252, 18.244], [8.02, 0.94, 19.636], [3.39, 3.345, 17.708], [1.485, 7.99, 18.154], [7.907, 7.982, 19.965], [8.926, 0.9, 23.581], [6.873, 4.864, 16.282], [9.986, 9.85, 16.227], [10.227, 6.146, 23.214], [10.27, 5.471, 17.639], [2.314, 4.397, 22.111], [4.978, 9.644, 23.208], [6.444, 2.648, 21.822], [1.199, 9.646, 21.826], [6.63, 4.395, 18.346], [0.599, 10.168, 18.318], [6.124, 4.393, 23.64], [2.415, 6.17, 18.178], [8.972, 2.651, 21.628], [4.976, 6.144, 23.216], [2.31, 0.898, 22.109], [3.723, 2.654, 21.63], [9.339, 6.051, 19.532], [7.565, 7.895, 22.11], [4.159, 2.668, 19.506], [1.194, 6.145, 21.819], [2.665, 8.02, 19.98], [5.912, 2.502, 18.193], [5.154, 4.471, 19.751], [9.46, 2.604, 19.644], [8.931, 4.403, 23.586], [3.726, 9.643, 21.624], [1.193, 2.646, 21.819], [10.427, 7.8, 19.479], [8.356, 9.472, 17.835], [2.639, 4.328, 19.976], [10.466, 4.382, 19.856], [4.096, 9.696, 19.44], [8.462, 3.178, 17.834], [10.226, 9.645, 23.215], [3.914, 6.193, 19.546], [0.875, 7.894, 23.636], [0.869, 0.898, 23.638], [4.975, 2.646, 23.215], [9.129, 1.255, 16.765], [0.874, 4.394, 23.636], [7.887, 4.355, 19.986], [3.682, 7.897, 23.578], [9.395, 9.662, 19.587], [10.224, 2.646, 23.213], [6.745, 8.02, 18.262], [2.404, 0.822, 19.661], [7.043, 0.887, 17.634], [6.449, 9.644, 21.816], [8.972, 6.148, 21.628], [3.164, 9.697, 15.156], [8.783, 6.569, 15.262], [0.442, 8.169, 16.559], [10.056, 9.97, 11.983], [1.861, 4.182, 16.237], [8.064, 7.743, 15.478], [2.151, 10.482, 14.611], [4.189, 7.649, 15.86], [6.827, 7.623, 16.13], [0.737, 2.252, 18.503], [7.938, 6.164, 18.099], [8.531, 0.852, 13.525], [3.53, 8.821, 16.139], [8.592, 8.932, 15.152], [5.314, 6.141, 16.059], [3.164, 4.04, 16.485], [8.814, 5.202, 16.39], [9.055, 2.613, 16.653], [1.042, 0.902, 19.134], [9.362, 3.517, 15.709], [0.004, 0.864, 20.193]]}, "structure_after_r2SCAN": {"cell_angstrom": [10.5, 10.5, 29.0], "elements": "Si Si O O Si O O Si O Si Si Si O O O O Si Si O O O O Si O O O O O Si O Si O O O O O Si O Si O Si O O O O O O O O O Si O Si Si Si Si O Si O O O O O Si Si O O O O O O Si O O O O O O Hf O O O O O Hf O O Hf O Hf O O Hf O O O Hf Hf O Hf Hf O O Hf O O O O Hf Hf O Hf Hf Hf O O O O Hf O O O O O O O Hf O Hf Hf O O Hf O O O O Hf Hf Hf O Hf O O O O O O O B B O O O O O B O Ti B Ti B B O O", "tags": "100111101110010111010010101001011010100111000111111010001110000100111010112212212112222221111121121222211212222121211112221111112122212121211122111111111111111111111", "positions_angstrom": [[7.05, 4.198, 12.333], [10.06, 7.42, 6.458], [2.42, 7.739, 7.597], [3.567, 8.2, 9.948], [9.191, 0.925, 11.997], [0.562, 3.43, 9.586], [6.075, 5.923, 10.022], [6.4, 3.985, 7.005], [5.806, 10.137, 10.699], [2.617, 1.569, 11.886], [7.03, 1.454, 13.924], [7.18, 6.887, 6.152], [9.618, 8.591, 7.51], [4.206, 1.42, 11.657], [2.889, 2.609, 8.521], [0.592, 9.218, 9.761], [0.559, 3.418, 11.206], [7.355, 4.932, 9.676], [6.654, 5.325, 6.062], [0.133, 4.904, 11.673], [2.307, 5.9, 5.801], [6.117, 7.909, 5.422], [4.864, 5.482, 11.066], [0.992, 3.598, 6.995], [4.098, 4.355, 10.174], [8.722, 7.001, 5.593], [9.812, 7.45, 11.553], [6.251, 1.048, 8.569], [8.091, 9.01, 7.875], [5.588, 4.904, 12.405], [3.432, 8.661, 8.447], [1.907, 0.666, 10.747], [2.354, 1.004, 13.35], [0.709, 1.144, 8.442], [7.239, 3.721, 10.778], [4.889, 4.062, 7.574], [9.364, 5.892, 11.467], [2.571, 5.163, 8.276], [4.986, 8.916, 6.047], [1.731, 8.294, 11.916], [1.478, 0.022, 9.328], [0.835, 0.3, 14.936], [0.806, 8.001, 5.554], [0.138, 6.085, 7.219], [6.625, 2.439, 6.424], [6.703, 1.404, 15.496], [5.99, 0.423, 13.235], [8.215, 5.35, 12.53], [10.078, 2.259, 11.78], [8.73, 5.726, 9.975], [3.297, 8.087, 11.527], [2.778, 10.134, 8.44], [0.275, 8.74, 11.303], [1.266, 2.675, 8.33], [3.678, 4.028, 8.641], [6.469, 0.862, 6.944], [3.891, 6.593, 11.755], [5.01, 0.053, 12.025], [6.975, 2.98, 13.362], [7.447, 4.266, 8.204], [7.717, 10.283, 6.888], [4.834, 8.659, 7.653], [3.55, 8.438, 5.36], [6.994, 0.274, 9.848], [1.484, 5.181, 7.05], [7.299, 7.582, 7.638], [2.049, 3.075, 11.757], [7.889, 9.513, 9.363], [8.017, 1.03, 10.858], [5.354, 0.035, 6.019], [4.11, 9.236, 12.332], [2.321, 7.546, 5.982], [5.067, 8.153, 19.297], [5.237, 6.417, 17.554], [3.582, 4.672, 23.232], [6.028, 8.166, 23.28], [5.628, 10.034, 17.663], [6.347, 6.414, 21.468], [7.464, 1.166, 21.748], [3.072, 9.266, 17.222], [3.626, 6.411, 21.271], [4.087, 4.953, 15.511], [4.834, 1.139, 19.536], [8.881, 9.914, 21.271], [7.465, 4.665, 21.754], [8.835, 8.167, 23.228], [3.581, 1.167, 23.223], [2.216, 8.163, 21.749], [6.023, 1.162, 23.272], [1.296, 4.516, 17.879], [7.897, 1.202, 19.344], [3.277, 3.599, 17.352], [1.331, 8.22, 17.799], [7.794, 8.231, 19.614], [8.829, 1.168, 23.224], [6.768, 5.121, 15.928], [9.793, 10.124, 15.879], [10.129, 6.414, 22.857], [10.169, 5.748, 17.295], [2.216, 4.666, 21.754], [4.881, 9.912, 22.851], [6.346, 2.916, 21.465], [1.101, 9.915, 21.47], [6.515, 4.669, 18.004], [0.493, 10.418, 18.0], [6.026, 4.661, 23.283], [2.295, 6.421, 17.825], [8.875, 2.92, 21.271], [4.878, 6.413, 22.859], [2.213, 1.166, 21.752], [3.626, 2.922, 21.273], [9.222, 6.302, 19.181], [7.467, 8.164, 21.753], [4.054, 2.931, 19.148], [1.097, 6.414, 21.462], [2.542, 8.276, 19.632], [5.797, 2.794, 17.869], [5.042, 4.739, 19.414], [9.371, 2.867, 19.297], [8.833, 4.672, 23.229], [3.629, 9.912, 21.267], [1.096, 2.915, 21.462], [10.313, 8.054, 19.157], [8.216, 9.722, 17.513], [2.53, 4.588, 19.618], [10.362, 4.637, 19.501], [3.979, 9.92, 19.103], [8.366, 3.505, 17.516], [10.128, 9.914, 22.858], [3.798, 6.445, 19.187], [0.778, 8.162, 23.279], [0.772, 1.166, 23.281], [4.878, 2.915, 22.858], [9.019, 1.527, 16.555], [0.776, 4.662, 23.279], [7.775, 4.65, 19.643], [3.585, 8.165, 23.222], [9.3, 9.907, 19.242], [10.127, 2.915, 22.856], [6.619, 8.238, 17.916], [2.292, 1.082, 19.336], [6.861, 1.094, 17.452], [6.352, 9.913, 21.46], [8.875, 6.416, 21.271], [3.075, 9.917, 14.916], [8.665, 6.813, 14.915], [0.22, 8.433, 16.259], [10.047, 10.039, 11.968], [1.746, 4.422, 15.872], [7.926, 7.969, 15.128], [2.074, 10.727, 14.424], [4.06, 7.848, 15.56], [6.69, 7.851, 15.775], [0.653, 2.508, 18.167], [7.841, 6.425, 17.731], [8.542, 0.981, 13.495], [3.428, 9.02, 15.867], [8.434, 9.165, 14.804], [5.207, 6.36, 15.691], [3.051, 4.281, 16.125], [8.714, 5.446, 16.047], [8.936, 2.871, 16.366], [0.936, 1.162, 18.799], [9.251, 3.74, 15.39], [-0.11, 1.129, 19.856]]}, "run_times": ["melt and quench of 2 cells with the learned potential PET-MAD, 64 runs (165 atoms): 2,406 to 5,073 s each on 4 vCPUs (AMD EPYC, Intel Xeon).", "r²SCAN relaxation, 128 runs (165 atoms): 118 to 1,093 s each on 16 vCPUs (AMD EPYC, Intel Xeon).", "HSE06 single point, 4 runs (165 atoms): 463 to 652 s each on 16 vCPUs (AMD EPYC, Intel Xeon)."]}